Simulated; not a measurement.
{"formula": "K2SrCdSb2", "space_group": "Pmc2_1", "property": "Seebeck coefficient against doping and temperature", "of": {"carriers": "electrons"}, "method": {"name": "Boltzmann equation at a constant relaxation time, on r²SCAN's bands with spin–orbit coupling and without rVV10", "program": "The DFT code and BoltzTraP2 26.3.1", "known_error": "In our tests on 18 doped crystals with gaps under 1 eV in r²SCAN, it missed 76 measured coefficients by 24 μV/K in the median, and nine in ten by under 100. Our checks add no k-points between the lines that a note describes, so a value can occasionally be off by several times what they show, above all where many bands cross near an edge, as in a supercell."}, "notes": ["Each mass is that of one parabolic band with as many electrons and the same conductivity or Seebeck coefficient. Those are of the electrons alone, and count the undoped crystal's own among them.", "The values without an axis are for grains of all orientations side by side.", "While one sign of carrier conducts, the coefficient depends on how the relaxation time changes with energy, and not on its length. The second set of values has scattering in proportion to the density of states, which in doped crystals missed measurements by more, nearly always falling short, and sometimes had the wrong sign.", "Doping only moves the Fermi level in the static crystal's bands, which is crude at 10²¹ per cm³. Phonon drag and polarons are left out, and whether the crystal can be so doped or so heated isn't calculated.", "The remaining notes are on the crystal's structure and ground state.", "Without spin–orbit coupling, a narrow gap in r²SCAN+rVV10 of a compound of Sb, Te, Hg or Tl can be too wide as well as too narrow.", "With spin–orbit coupling a gap in r²SCAN+rVV10 is usually too narrow, so it needn't be nearer the real one than the gap without."], "caution": "Some of these results are doubtful; see the notes after them.", "structure": {"cell": {"a": 4.942, "b": 9.827, "c": 8.185}, "sites": [["K", "2a", 0, 0.1616, 0], ["K", "2b", 0.5, 0.0761, 0.3141], ["Sr", "2a", 0, 0.4544, 0.343], ["Cd", "2b", 0.5, 0.3241, 0.6884], ["Sb", "2a", 0, 0.1844, 0.5904], ["Sb", "2b", 0.5, 0.3898, 0.0576]], "relaxed_in": "r²SCAN+rVV10", "starting_structure": "a calculated one from the Materials Project"}, "values": {"net_doping_per_cm3": [1e+18, 1e+19, 1e+20, 1e+21], "seebeck_coefficient_microvolt_per_K": {"300 K": [-252, -98, -35, null], "600 K": [-352, -175, -73, null], "900 K": [-316, -238, -115, null]}, "seebeck_coefficient_with_scattering_by_density_of_states_microvolt_per_K": {"300 K": [-195, -49, 1, null], "600 K": [-281, -105, -3, null], "900 K": [-302, -152, -18, null]}, "seebeck_coefficient_by_axis_microvolt_per_K": {"a": {"300 K": [-256, -102, -40, null], "600 K": [-360, -184, -84, null], "900 K": [-331, -252, -130, null]}, "b": {"300 K": [-248, -93, -26, null], "600 K": [-344, -165, -54, null], "900 K": [-360, -221, -90, null]}, "c": {"300 K": [-247, -93, -29, null], "600 K": [-342, -165, -59, null], "900 K": [-262, -221, -93, null]}}, "conductivity_over_relaxation_time_1e18_per_ohm_m_s": {"300 K": [0.18, 1.5, 9.3, null], "600 K": [0.15, 1.4, 8.9, null], "900 K": [0.19, 1.2, 8.3, null]}, "conductivity_over_relaxation_time_by_axis_1e18_per_ohm_m_s": {"a": {"300 K": [0.26, 2.3, 16, null], "600 K": [0.23, 2.1, 16, null], "900 K": [0.3, 1.9, 15, null]}, "b": {"300 K": [0.11, 0.96, 4.8, null], "600 K": [0.093, 0.82, 4.5, null], "900 K": [0.1, 0.68, 4.1, null]}, "c": {"300 K": [0.16, 1.3, 6.8, null], "600 K": [0.13, 1.1, 6.4, null], "900 K": [0.16, 0.94, 5.8, null]}}, "undoped_seebeck_coefficient_microvolt_per_K": {"300 K": -505, "600 K": -295, "900 K": -216}, "undoped_seebeck_coefficient_with_scattering_by_density_of_states_microvolt_per_K": {"300 K": -936, "600 K": -492, "900 K": -335}, "undoped_seebeck_coefficient_by_axis_microvolt_per_K": {"a": {"300 K": -558, "600 K": -308, "900 K": -231}, "b": {"300 K": -917, "600 K": -513, "900 K": -365}, "c": {"300 K": -235, "600 K": -161, "900 K": -112}}, "undoped_conductivity_over_relaxation_time_1e18_per_ohm_m_s": {"300 K": 1.3e-05, "600 K": 0.01, "900 K": 0.12}, "undoped_conductivity_over_relaxation_time_by_axis_1e18_per_ohm_m_s": {"a": {"300 K": 1.8e-05, "600 K": 0.015, "900 K": 0.19}, "b": {"300 K": 6.9e-06, "600 K": 0.0053, "900 K": 0.06}, "c": {"300 K": 1.4e-05, "600 K": 0.01, "900 K": 0.11}}, "undoped_carriers_of_each_sign_per_cm3": {"300 K": 54000000000000.0, "600 K": 5.3e+16, "900 K": 7.6e+17}, "fermi_level_above_the_conduction_band_bottom_eV": {"300 K": [0.0, 0.1, 0.34, null], "600 K": [-0.08, 0.07, 0.32, null], "900 K": [-0.15, 0.01, 0.29, null]}, "conductivity_mass_in_electron_masses": {"300 K": [0.16, 0.18, 0.3, null], "600 K": [0.19, 0.21, 0.31, null], "900 K": [0.23, 0.24, 0.34, null]}, "seebeck_mass_in_electron_masses": {"300 K": [0.15, 0.16, 0.25, null], "600 K": [0.17, 0.18, 0.27, null], "900 K": [0.2, 0.21, 0.31, null]}, "highest_power_factor_over_relaxation_time_1e10_W_per_m_K2_s": {"300 K": 1.9, "600 K": 7.6, "900 K": 17}, "doping_at_that_power_factor_per_cm3": {"300 K": 3e+20, "600 K": 3e+20, "900 K": 4e+20}, "seebeck_coefficient_at_that_power_factor_microvolt_per_K": {"300 K": -32, "600 K": -62, "900 K": -90}, "with_a_coefficient_of_at_least_100_microvolt_per_K": {"highest_power_factor_over_relaxation_time_1e10_W_per_m_K2_s": {"300 K": 1.5, "600 K": 4.5, "900 K": 13}, "doping_at_that_power_factor_per_cm3": {"300 K": 5e+18, "600 K": 4e+19, "900 K": 2e+20}, "seebeck_coefficient_at_that_power_factor_microvolt_per_K": {"300 K": -136, "600 K": -101, "900 K": -100}}, "gap_of_these_bands_eV": 0.58}, "ground_state": {"method": "r²SCAN+rVV10", "program": "dft", "energy_above_hull_meV_per_atom": 0, "magnetic_order": "none"}, "notes_on_the_results": {"notes": ["The undoped crystal's own electrons and holes change the coefficient by 10 μV/K or more up to 10¹⁸ per cm³ at 900 K, and the second set's often at heavier doping and lower temperature too. Those values hang on the gap, and on giving electrons and holes the same relaxation time. r²SCAN usually makes a gap too narrow. HSE06 gives these bands a gap of 0.73 eV.", "The bands have a gap of 0.58 eV, against a gap of 0.74 eV without spin–orbit coupling.", "Within 0.3 eV of their bottom, the conduction bands have minima at Γ (one valley).", "The sums count the calculated bands' states within 1.2 eV of the band edges, with BoltzTraP2's limit on the Fermi function's argument (fd._FD_XMAX) set to 60. For the second set, our script finds the mean squared velocity at each energy in bins of 0.005 meV, on up to eight randomly shifted k-meshes.", "BoltzTraP2 interpolated the bands from 373 k-points that symmetry leaves distinct, and misses further points near the edges by about 1 meV. The crystal's lattice planes lie up to 9.8 Å apart, so each k-point near a band edge was put on a line of 12 across the zone, at right angles to those planes. As a check, the sums were repeated with lines of half as many, and with a Fourier series that is smoother from one line to the next, each time with other random shifts. That changes the given tables of Seebeck coefficients and conductivities by 1% or less, with a coefficient's size taken as at least 86 μV/K and at most 500.", "The undoped values hang on the gap, and the coefficient above all on the assumption that electrons and holes have the same relaxation time. At 300 and 600 K they hold only for a perfect crystal, since a real one's defects can outnumber so few carriers.", "A null Seebeck coefficient at one doping is where the Fermi level would lie over 0.5 eV beyond the gap, which wasn't calculated.", "The highest power factor is sought among the dopings of 10¹⁷ to 10²¹ per cm³ that give the coefficient the carriers' own sign, and leave the Fermi level within 0.5 eV of the gap. At 300, 600 and 900 K it is still rising at one of those limits. At 300, 600 and 900 K its coefficient is under 100 μV/K in size, so the carriers' own conduction of heat would leave a poor thermoelectric."]}, "run_times": {"this_property": ["r²SCAN single point, 2 runs (12 atoms): 15 s (24 k-points) and 41 s (108 k-points) on 4 vCPUs (Intel Xeon).", "r²SCAN single point with band energies, 2 runs (12 atoms, 60 k-points): 53 s (bands at 8 k-points) and 2.5 min (bands at 87 k-points) on 4 vCPUs (Intel Xeon).", "r²SCAN+SOC single point with band energies, 4 runs (12 atoms, 54 k-points): from 22 s (bands at 28 k-points) to 68 s (bands at 67 k-points) on 16 vCPUs (AMD EPYC), summing to 3.0 min.", "r²SCAN+SOC single point with band energies (12 atoms, 54 k-points, bands at 225 k-points): 6.0 min on 16 vCPUs (Intel Xeon).", "BoltzTraP2, band interpolation and Boltzmann transport, 3 runs (12 atoms, 18 bands): from 22 s (373 irreducible k-points) to 31 s (283 irreducible k-points) on 4 vCPUs (AMD EPYC), summing to 83 s.", "BoltzTraP2, band interpolation and search for valleys (12 atoms, 18 bands, 154 irreducible k-points): 5 s on 4 vCPUs (AMD EPYC).", "Together these used 2.8 vCPU-hours."]}}